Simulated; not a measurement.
{"formula": "Rb2Mo(IO3)6", "space_group": "R-3", "property": "phonon spectrum", "method": {"name": "harmonic phonons by finite displacements in r²SCAN", "program": "Our DFT code for the forces and phonopy 4.13 for the interpolation, with our own scripts for the force constants and sums", "known_error": "In our tests of r²SCAN, 11 of 136 crystals with a measured structure had an imaginary mode, and in 7 crystals whose lowest mode was at 20i to 73i cm⁻¹, VASP's lay within 9 cm⁻¹ of it."}, "notes": ["The force constants are from frozen waves at 4 distinct wavevectors, on a superlattice that is at least 15 Å across.", "The LO–TO splitting is from Born charges and ε∞ found by perturbation theory in our DFT code with PBEsol+U, on the crystal as relaxed in PBEsol+U, with a U of 4.38 eV on Mo, so the longitudinal modes and the highest frequency are less sure than the rest.", "The optical frequencies at Γ are without the shift of the longitudinal modes.", "The zone's boundary is listed only where a wave doubles the cell.", "The dispersion's lines are in the reciprocal axes of the conventional cell, and run from Γ up to the wave that doubles the primitive cell. A point with * is interpolated, which is least sure for the lowest branches, and can make a real mode imaginary. At ζ = 0 the longitudinal modes have their shift for that direction.", "A negative frequency is an imaginary one.", "Wavevectors q are in the reciprocal axes of the conventional cell.", "The values leave out spin–orbit coupling.", "The remaining notes are on the crystal's structure and ground state.", "r²SCAN can choose the wrong magnetic order, or give one to a crystal that really has none."], "caution": "Some of these results are doubtful; see the notes after them.", "values": {"has_imaginary_modes": true, "most_imaginary_frequency_cm-1": -117, "most_imaginary_at": "Γ", "highest_frequency_cm-1": 835, "optical_frequencies_at_gamma_cm-1": [-117, -117, 56, 61, 68, 68, 72, 72, 82, 84, 84, 88, 92, 104, 104, 108, 108, 109, 109, 115, 127, 135, 141, 150, 153, 153, 159, 159, 182, 188, 188, 191, 191, 217, 221, 221, 234, 234, 256, 264, 264, 265, 283, 283, 302, 320, 320, 326, 326, 338, 349, 352, 352, 371, 419, 419, 430, 459, 459, 480, 503, 503, 576, 576, 606, 729, 738, 743, 758, 758, 763, 763, 768, 785, 785, 795, 811, 811], "highest_longitudinal_frequency_at_gamma_cm-1": 835, "frequencies_at_zone_boundary_cm-1": {"q = (1/2, 0, 1/2)": [-116, -87, 39, 43, 45, 55, 59, 67, 67, 70, 71, 79, 82, 84, 84, 89, 99, 102, 106, 110, 114, 117, 123, 128, 131, 133, 144, 145, 150, 166, 174, 175, 183, 184, 186, 199, 214, 222, 222, 235, 249, 255, 265, 267, 276, 279, 283, 304, 322, 327, 332, 336, 337, 350, 356, 360, 362, 412, 418, 436, 459, 468, 479, 503, 521, 558, 599, 620, 733, 747, 748, 754, 765, 766, 767, 776, 785, 793, 807, 811, 813], "q = (0, 1/2, 1)": [-113, -72, 45, 51, 52, 56, 58, 58, 71, 72, 74, 79, 85, 88, 89, 90, 91, 101, 104, 108, 114, 117, 120, 127, 128, 131, 143, 148, 153, 154, 173, 173, 178, 181, 188, 189, 215, 226, 233, 236, 250, 258, 264, 266, 275, 280, 291, 310, 322, 327, 336, 339, 341, 350, 353, 363, 364, 397, 415, 441, 465, 472, 474, 512, 540, 552, 589, 623, 736, 738, 740, 760, 764, 770, 772, 778, 779, 795, 804, 809, 814], "q = (0, 0, 3/2)": [-89, -89, 45, 45, 56, 64, 64, 65, 65, 71, 74, 77, 77, 80, 80, 93, 99, 103, 103, 108, 116, 119, 119, 122, 140, 140, 142, 142, 156, 166, 166, 168, 171, 175, 175, 188, 220, 230, 230, 246, 246, 252, 255, 271, 271, 297, 297, 314, 334, 334, 335, 337, 337, 343, 361, 361, 366, 398, 398, 442, 469, 472, 472, 537, 537, 558, 558, 632, 737, 749, 749, 754, 754, 758, 781, 781, 785, 800, 800, 806, 809]}, "dispersion_cm-1": {"(ζ, 0, 0)": {"ζ = 0": [-117, -117, 0, 0, 0, 56, 61, 68, 68, 72, 77, 82, 84, 84, 88, 92, 104, 107, 108, 109, 109, 113, 115, 127, 135, 141, 150, 153, 153, 159, 170, 182, 188, 190, 191, 191, 217, 221, 225, 234, 234, 256, 264, 264, 265, 283, 302, 310, 320, 326, 326, 329, 338, 349, 352, 364, 371, 419, 419, 430, 459, 471, 480, 503, 503, 576, 606, 650, 729, 738, 743, 759, 763, 763, 767, 768, 785, 795, 804, 811, 811], "ζ = 3/4*": [-103, -87, 43, 50, 51, 55, 61, 65, 68, 73, 74, 76, 81, 82, 90, 93, 97, 100, 104, 105, 110, 119, 121, 127, 133, 134, 142, 152, 155, 160, 160, 170, 174, 181, 188, 193, 218, 226, 231, 247, 250, 253, 265, 267, 270, 279, 290, 308, 326, 331, 334, 338, 340, 347, 354, 361, 365, 404, 409, 440, 467, 472, 474, 514, 529, 560, 590, 624, 736, 738, 740, 759, 765, 767, 772, 777, 783, 797, 803, 808, 816], "ζ = 3/2": [-113, -72, 45, 51, 52, 56, 58, 58, 71, 72, 74, 79, 85, 88, 89, 90, 91, 101, 104, 108, 114, 117, 120, 127, 128, 131, 143, 148, 153, 154, 173, 173, 178, 181, 188, 189, 215, 226, 233, 236, 250, 258, 264, 266, 275, 280, 291, 310, 322, 327, 336, 339, 341, 350, 353, 363, 364, 397, 415, 441, 465, 472, 474, 512, 540, 552, 589, 623, 736, 738, 740, 760, 764, 770, 772, 778, 779, 795, 804, 809, 814]}, "(ζ, ζ, 0)": {"ζ = 0": [-117, -117, 0, 0, 0, 56, 61, 68, 68, 72, 77, 82, 84, 84, 88, 92, 104, 107, 108, 109, 109, 113, 115, 127, 135, 141, 150, 153, 153, 159, 170, 182, 188, 190, 191, 191, 217, 221, 225, 234, 234, 256, 264, 264, 265, 283, 302, 310, 320, 326, 326, 329, 338, 349, 352, 364, 371, 419, 419, 430, 459, 471, 480, 503, 503, 576, 606, 650, 729, 738, 743, 759, 763, 763, 767, 768, 785, 795, 804, 811, 811], "ζ = 1/3*": [-110, -84, 35, 39, 48, 58, 61, 66, 68, 72, 75, 77, 84, 86, 88, 89, 92, 101, 105, 108, 113, 116, 119, 121, 128, 134, 144, 149, 155, 163, 172, 175, 179, 182, 186, 192, 215, 219, 231, 243, 249, 255, 266, 272, 274, 280, 285, 305, 322, 329, 332, 338, 341, 351, 356, 360, 365, 403, 416, 438, 463, 472, 475, 508, 527, 560, 606, 620, 735, 737, 741, 760, 764, 768, 770, 774, 786, 793, 803, 810, 813], "ζ = 1/2": [-113, -72, 45, 51, 52, 56, 58, 58, 71, 72, 74, 79, 85, 88, 89, 90, 91, 101, 104, 108, 114, 117, 120, 127, 128, 131, 143, 148, 153, 154, 173, 173, 178, 181, 188, 189, 215, 226, 233, 236, 250, 258, 264, 266, 275, 280, 291, 310, 322, 327, 336, 339, 341, 350, 353, 363, 364, 397, 415, 441, 465, 472, 474, 512, 540, 552, 589, 623, 736, 738, 740, 760, 764, 770, 772, 778, 779, 795, 804, 809, 814]}, "(0, 0, ζ)": {"ζ = 0": [-117, -117, 0, 0, 0, 56, 68, 68, 71, 72, 72, 82, 84, 84, 92, 98, 104, 104, 108, 108, 109, 109, 115, 135, 139, 142, 150, 153, 153, 159, 159, 182, 188, 188, 191, 191, 219, 221, 221, 234, 234, 256, 264, 264, 267, 283, 283, 316, 320, 320, 326, 326, 338, 349, 352, 352, 376, 419, 419, 430, 459, 459, 488, 503, 503, 576, 576, 612, 729, 743, 759, 759, 763, 763, 768, 785, 785, 792, 811, 811, 836], "ζ = 3/4*": [-102, -102, 44, 44, 56, 59, 59, 61, 68, 68, 68, 79, 79, 83, 86, 97, 97, 104, 108, 108, 116, 121, 121, 129, 140, 140, 142, 147, 147, 156, 162, 172, 172, 190, 191, 191, 223, 227, 227, 250, 251, 251, 264, 266, 266, 278, 278, 309, 325, 325, 335, 335, 337, 346, 354, 354, 369, 410, 410, 437, 467, 467, 479, 514, 514, 575, 575, 621, 734, 740, 740, 756, 767, 769, 769, 780, 780, 796, 806, 806, 824], "ζ = 3/2": [-89, -89, 45, 45, 56, 64, 64, 65, 65, 71, 74, 77, 77, 80, 80, 93, 99, 103, 103, 108, 116, 119, 119, 122, 140, 140, 142, 142, 156, 166, 166, 168, 171, 175, 175, 188, 220, 230, 230, 246, 246, 252, 255, 271, 271, 297, 297, 314, 334, 334, 335, 337, 337, 343, 361, 361, 366, 398, 398, 442, 469, 472, 472, 537, 537, 558, 558, 632, 737, 749, 749, 754, 754, 758, 781, 781, 785, 800, 800, 806, 809]}}, "density_of_states": {"bin_width_cm-1": 50, "percent_of_modes": [3, 15, 13, 10, 6, 8, 8, 5, 4, 4, 2, 2, 2, 0, 4, 9, 4], "percent_imaginary": 2.5}, "mean_frequency_cm-1": null, "zero_point_energy_meV_per_atom": null, "vibrational_entropy_J_per_K_mol_atoms": null, "isochoric_heat_capacity_J_per_K_mol_atoms": null}, "structure": {"cell": {"a": 11.508, "c": 11.505}, "sites": [["Rb", "6c", 0, 0, 0.3329], ["Mo", "3a", 0, 0, 0], ["I", "18f", 0.0182, 0.4063, 0.7772], ["O", "18f", 0.0467, 0.5739, 0.3599], ["O", "18f", 0.0663, 0.5413, 0.122], ["O", "18f", 0.074, 0.1612, 0.1048]], "relaxed_in": "r²SCAN", "starting_structure": "a measured one from the Crystallography Open Database"}, "ground_state": {"method": "r²SCAN", "program": "our DFT code", "energy_above_hull_meV_per_atom": 57, "magnetic_order": "antiferromagnetic"}, "notes_on_the_results": {"notes": ["Those differ slightly, which adds to the error of any difference between the runs, and can by itself fail a check.", "There are imaginary modes at 4 of the 4 wavevectors that were calculated. The lowest calculated mode is 117i cm⁻¹ at Γ. It has 64% of its kinetic energy on O and 36% on I. O moves furthest. So the crystal would distort at 0 K, unless zero-point motion prevents it. Heat can make such a structure stable, which harmonic phonons can't show.", "The sums over the modes don't count as values, since they need every mode to be real. With every imaginary mode, which is 2.5% of all, taken as a real one of the same size, the sums over the zone give a mean frequency of 317 cm⁻¹, a zero-point energy of 59.0 meV per atom, and at 298 K an entropy of 25.6 and a heat capacity of 19.8 J/(K·mol of atoms). The lowest gap in the spectrum runs from 200 to 210 cm⁻¹.", "The forces are those of its calculated antiferromagnetic order at 0 K.", "The remaining notes are on the crystal's structure and ground state.", "Without a U, the gap in r²SCAN of a compound with moments on an open d shell can be several times too narrow."]}, "run_times": {"this_property": ["Our DFT code, r²SCAN single point, 128 runs (spin-polarised): from 41 s (54 atoms, 4×4×4 k-mesh) to 6.6 min (108 atoms, 32 k-points) on 16 vCPUs, summing to 7.8 h.", "Our DFT code, PBEsol+U single point (54 atoms, 16 k-points, spin-polarised): 49 s on 16 vCPUs (AMD EPYC).", "Our DFT code, PBEsol+U search for the lowest filling of the orbitals (54 atoms, 4 k-points, spin-polarised, light settings): 6.3 min on 16 vCPUs (AMD EPYC).", "Our DFT code, PBEsol+U single point, 6 runs (54 atoms, spin-polarised): from 11 s to 53 s (both of those: 16 k-points) on 16 vCPUs (AMD EPYC), summing to 3.4 min.", "Our DFT code, PBEsol+U relaxation (54 atoms, 16 k-points, spin-polarised, 9 steps): 36 s on 16 vCPUs (AMD EPYC).", "Our DFT code, PBEsol+U single point with band energies, 2 runs (54 atoms, 50 k-points, spin-polarised): 31 s (bands at 16 k-points) and 38 s (bands at 22 k-points) on 16 vCPUs (AMD EPYC).", "Our DFT code, PBEsol+U DFPT permittivity and Born charges with their ground state (54 atoms, 3×3×3 k-mesh, further k-points of its own for the field's response, spin-polarised): 2.6 min on 16 vCPUs (AMD EPYC).", "phonopy, phonon spectrum and thermal properties from given force constants (27 atoms): 7 s on 4 vCPUs (AMD EPYC).", "phonopy, phonon density of states from given force constants (27 atoms): 3 s on 4 vCPUs (AMD EPYC).", "phonopy, phonon dispersion from given force constants (27 atoms): 3 s on 4 vCPUs (AMD EPYC).", "Together these used 129 vCPU-hours."]}}